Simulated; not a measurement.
{"material": "amorphous SiO₂/largely crystalline HfO₂ with an oxide layer of W, at 10.9×10¹⁴ cations/cm²", "family": "thinner and thicker dipole layers between amorphous silica and largely crystalline hafnia", "design": {"dopant": "W", "codopant": null, "share": 50, "cations": 12}, "added_cations_1e14_per_cm2": {"W": 10.88}, "method": "Learned potentials made this structure. NEP89 quenched the two films, and PET-MAD relaxed them, and then, with every mass set to 25 u, melted the middle of the stack at 5000 K, held it at 3200 K for 4.5 ps, cooled it to 1400 K in 9 ps and then to 100 K, and relaxed it. r²SCAN at 500 eV (PAW, Γ point, dipole correction) then relaxed it for up to 12 steps, towards 0.12 eV/Å. Atoms tagged 0 stayed where the potentials put them, and those tagged 2 moved as one body. The undoped stacks' and crystalline oxides' values were calculated beforehand in the DFT code, with the same PAW files. A threshold shift is the vacuum step of a blank, which is the same stack with a layer of HfO₂, less this stack's. Each film's order is measured by the strongest Bragg peak of its outermost 12 cations, which is 1 in a perfect crystal. With only that many atoms, even a glass has a sizeable peak by chance. They are mostly atoms that are held during the melt, so either film can be less ordered nearer the layer. A cell counts only if a chain of bonds to oxygen joins the silica to the hafnia. By our own rule, a bond is within 1.25 times the sum of two covalent radii, or 3.1 Å for Ag, Cd, Hg, Tl, Pb, Bi and Po. This test wasn't applied to the blank's cells, or to those of the check against measurements. The blank's layer has as many cations as this one. What HSE06 adds to the blank is taken from a blank with eight.", "check_against_measurements": "At this dose the method failed its check. With La, Al and Y, mean shifts from the blank were 0.37 V off, where predicting no shift gives 0.29, though the three came out in the measured order. From the stack with no layer, which wasn't the check's zero, they were 0.20 V off. The measured values were interpolated or scaled from other doses, and the other elements and quantities are unchecked at this one. No measured shift was compared for W.", "limits": "There is no silicon channel, gate metal or fixed charge, and the layer was put at the interface by hand. The potentials have no explicit long-range electrostatics. PET-MAD's energies favour large dipoles more than r²SCAN's do, so it probably exaggerates differences between layers. The slab's free faces can set its gap. The melt's height is fixed by an assumed volume for each oxide, which the added thickness mostly repeats.", "zero_of_the_shifts": "The blank only adds HfO₂ to HfO₂, which should shift nothing, yet its vacuum step lies 0.41 ± 0.05 V from that of the stack with no layer, for an unknown cause. So the zero of these shifts is unsure by about that much, and those from the blank were mostly more negative than the measured ones. This layer's mean shift is negative from the blank and positive from the stack with no layer, so the calculation doesn't show which way it moves a threshold.", "threshold_shift_of_all_cells_V": {"mean": -0.392, "standard_error": 0.086, "cells": 108, "mean_from_the_stack_with_no_layer": 0.01}, "r2SCAN": {"vacuum_step_hafnia_less_silica_eV": -0.811, "slab_gap_eV": 2.254, "highest_filled_state_shares": {"O": 0.95, "Si": 0.0, "Hf": 0.04, "W": 0.0}, "lowest_empty_state_shares": {"O": 0.38, "Si": 0.01, "Hf": 0.0, "W": 0.61}, "threshold_shift_V": -1.112, "largest_force_left_eV_per_angstrom": 0.08, "dopants": {"W": {"effective_coordination_number": 4.68, "oxygen_bond_angstrom": 1.848, "share_of_its_oxygens_on_Si": 0.21, "share_of_its_oxygens_on_Hf": 0.3}}, "strongest_Bragg_peak_of_the_outermost": {"Hf": 1.0, "Si": 0.66}, "fewest_bonds_to_cut_to_part_the_films": 5, "Si_O_Si_bridges": 42, "oxygens_on_one_Si": 12, "O_O_bonds": 0}, "structure_from_the_learned_potentials": {"cell_angstrom": [10.5, 10.5, 33.0], "elements": "O O O O O O Si O Si Si Si O O O O O Si Si Si O O O O O O Si Si Si O O O Si O O O O Si O O O O Si O O O O Si Si O O Si Si O O Si O O O O O Si Si Si Si O O O Si O O O Si O O Hf O O Hf Hf Hf O O O Hf O O O O Hf O O O Hf O O Hf O O O O Hf O Hf O O Hf O O O O O O Hf Hf Hf O Hf Hf O O O Hf Hf O Hf O O O Hf O Hf O O O O O O O O Hf Hf O O Hf O W W W O O O O O O W W O O W O O W O O O O O W O O O O O O O W W O W O O O O O O O O O W O O O", "tags": "010001100100101110101101100111011110100001101111011100001100000110101010222211121121122122122121222111221222211122111111122211121211212121222211111111111111111111111111111111111111111111111111", "positions_angstrom": [[2.609, 7.785, 8.304], [7.66, 4.148, 11.655], [5.663, 5.964, 8.521], [4.306, 8.141, 6.356], [8.296, 1.01, 6.192], [6.79, 10.158, 10.288], [7.972, 10.217, 11.397], [8.242, 5.737, 7.516], [5.286, 4.387, 8.455], [7.443, 9.629, 19.346], [10.488, 8.053, 6.47], [6.395, 3.799, 7.445], [3.094, 2.906, 11.341], [2.153, 3.563, 5.736], [6.083, 3.914, 9.818], [1.207, 9.827, 9.504], [2.07, 4.149, 11.565], [8.825, 5.439, 6.029], [1.29, 8.227, 9.145], [3.838, 4.085, 7.793], [4.744, 1.294, 10.123], [1.277, 3.838, 12.96], [0.274, 1.742, 6.026], [7.753, 0.938, 12.444], [5.44, 9.247, 13.492], [6.728, 1.001, 6.522], [0.624, 3.317, 6.27], [3.913, 9.461, 12.971], [7.71, 6.155, 9.835], [9.421, 10.3, 10.692], [6.477, 1.127, 8.15], [5.696, 0.296, 9.284], [1.003, 4.35, 10.356], [3.841, 0.484, 12.386], [5.436, 2.667, 12.411], [6.797, 8.0, 7.54], [0.088, 3.438, 9.373], [1.538, 8.068, 5.952], [9.853, 0.628, 8.22], [2.889, 5.972, 6.28], [6.051, 10.086, 6.099], [2.374, 7.114, 11.8], [0.433, 1.943, 9.982], [4.785, 4.361, 5.376], [9.523, 1.083, 17.805], [2.885, 5.568, 11.636], [4.28, 1.831, 11.586], [0.001, 0.413, 9.658], [9.567, 6.902, 5.732], [8.984, 3.789, 9.482], [7.013, 8.997, 13.718], [7.641, 4.517, 10.104], [9.976, 4.324, 5.7], [4.895, 9.647, 8.42], [7.15, 6.618, 8.333], [6.222, 2.207, 5.539], [1.6, 7.137, 13.231], [1.367, 7.458, 10.566], [7.487, 4.775, 5.266], [0.604, 3.731, 7.824], [3.409, 4.463, 6.259], [5.507, 8.925, 7.102], [6.265, 3.812, 5.825], [6.648, 3.646, 12.783], [3.554, 8.259, 11.89], [0.049, 7.833, 8.121], [7.832, 10.087, 14.613], [2.859, 7.511, 6.72], [8.606, 5.35, 15.824], [9.984, 9.557, 6.121], [7.783, 8.862, 12.297], [9.77, 0.587, 6.613], [8.922, 3.622, 25.719], [1.929, 8.873, 25.726], [7.172, 10.287, 26.205], [3.672, 1.227, 27.734], [3.102, 5.754, 20.07], [3.591, 1.71, 21.337], [1.887, 3.447, 23.622], [5.424, 2.374, 27.307], [1.952, 5.1, 22.373], [7.153, 4.855, 24.016], [3.678, 8.918, 27.685], [0.113, 0.851, 22.518], [3.302, 3.214, 20.075], [1.925, 6.152, 25.917], [7.175, 6.478, 27.729], [0.057, 4.776, 24.018], [7.174, 5.037, 26.203], [1.925, 3.624, 25.722], [0.334, 7.451, 20.775], [5.427, 3.62, 25.72], [3.674, 10.286, 26.208], [7.244, 9.942, 23.985], [8.924, 8.871, 25.723], [4.49, 8.853, 20.449], [0.176, 6.478, 27.731], [5.423, 0.9, 25.919], [7.174, 1.228, 27.729], [3.141, 7.937, 21.7], [10.488, 5.856, 22.212], [1.69, 4.787, 17.719], [8.923, 2.375, 27.304], [3.676, 3.669, 27.679], [3.651, 9.904, 24.057], [1.926, 7.622, 27.309], [1.925, 0.901, 25.918], [0.174, 1.229, 27.732], [3.676, 6.476, 27.73], [3.617, 8.324, 18.629], [5.635, 7.153, 21.978], [3.608, 2.298, 23.424], [0.174, 10.288, 26.207], [3.675, 5.037, 26.203], [9.003, 8.55, 23.622], [2.765, 9.289, 14.102], [5.367, 3.3, 23.59], [3.782, 6.028, 22.351], [5.52, 4.779, 22.163], [8.862, 1.806, 22.269], [9.195, 9.694, 22.018], [5.425, 7.624, 27.305], [1.924, 2.374, 27.307], [0.174, 8.919, 27.682], [5.376, 8.62, 23.648], [3.714, 7.319, 23.941], [7.07, 2.25, 23.901], [8.924, 0.898, 25.917], [2.101, 8.694, 23.501], [5.423, 8.872, 25.72], [7.067, 0.741, 22.248], [5.536, 9.783, 22.05], [5.425, 6.149, 25.914], [0.173, 2.274, 24.004], [7.172, 8.92, 27.679], [3.664, 0.102, 20.298], [7.174, 3.671, 27.681], [1.641, 2.127, 21.966], [0.171, 3.67, 27.678], [0.174, 5.038, 26.204], [8.925, 7.624, 27.308], [8.925, 6.15, 25.917], [0.207, 9.986, 24.112], [8.865, 3.272, 23.677], [6.794, 4.556, 17.942], [8.349, 1.388, 14.28], [9.96, 2.108, 19.074], [8.11, 4.817, 18.97], [0.93, 6.957, 18.024], [6.293, 8.559, 19.644], [10.295, 0.801, 20.346], [7.162, 7.612, 14.59], [0.503, 4.754, 20.353], [1.287, 9.74, 21.802], [6.048, 0.684, 16.899], [0.595, 2.781, 14.363], [9.678, 3.956, 17.872], [8.475, 3.124, 19.759], [10.479, 5.505, 16.952], [9.613, 1.889, 15.474], [1.165, 2.602, 18.887], [7.773, 5.905, 14.371], [0.425, 4.196, 15.567], [7.739, 3.093, 13.852], [8.967, 9.006, 19.438], [0.267, 6.825, 15.617], [7.126, 7.351, 23.856], [2.053, 4.435, 19.491], [5.307, 1.735, 18.026], [1.183, 9.354, 19.007], [8.973, 5.993, 13.188], [10.464, 9.182, 14.08], [8.689, 7.052, 22.135], [0.35, 7.465, 23.478], [3.747, 4.719, 24.076], [0.078, 9.148, 20.361], [2.197, 8.153, 17.549], [8.739, 4.661, 22.189], [7.142, 5.987, 22.452], [9.108, 6.215, 18.107], [5.542, 2.045, 21.862], [10.014, 1.751, 13.205], [1.376, 9.337, 16.379], [7.356, 0.418, 20.293], [7.224, 10.056, 17.772], [6.273, 5.009, 13.655], [7.364, 5.67, 20.407], [4.801, 10.231, 16.196], [1.264, 8.29, 14.698], [6.947, 1.674, 15.607], [1.922, 1.846, 14.825], [2.832, 7.308, 16.136]]}, "structure_after_r2SCAN": {"cell_angstrom": [10.5, 10.5, 33.0], "elements": "O O O O O O Si O Si Si Si O O O O O Si Si Si O O O O O O Si Si Si O O O Si O O O O Si O O O O Si O O O O Si Si O O Si Si O O Si O O O O O Si Si Si Si O O O Si O O O Si O O Hf O O Hf Hf Hf O O O Hf O O O O Hf O O O Hf O O Hf O O O O Hf O Hf O O Hf O O O O O O Hf Hf Hf O Hf Hf O O O Hf Hf O Hf O O O Hf O Hf O O O O O O O O Hf Hf O O Hf O W W W O O O O O O W W O O W O O W O O O O O W O O O O O O O W W O W O O O O O O O O O W O O O", "tags": "010001100100101110101101100111011110100001101111011100001100000110101010222211121121122122122121222111221222211122111111122211121211212121222211111111111111111111111111111111111111111111111111", "positions_angstrom": [[2.609, 7.785, 8.304], [7.646, 4.114, 11.652], [5.663, 5.964, 8.521], [4.306, 8.141, 6.356], [8.296, 1.01, 6.192], [6.77, 10.174, 10.287], [7.934, 10.244, 11.412], [8.242, 5.737, 7.516], [5.286, 4.387, 8.455], [7.436, 9.551, 19.335], [10.488, 8.053, 6.47], [6.395, 3.799, 7.445], [3.058, 2.926, 11.306], [2.153, 3.563, 5.736], [6.071, 3.909, 9.813], [1.182, 9.824, 9.514], [2.04, 4.168, 11.554], [8.825, 5.439, 6.029], [1.286, 8.228, 9.149], [3.838, 4.085, 7.793], [4.714, 1.297, 10.112], [1.217, 3.831, 12.924], [0.274, 1.742, 6.026], [7.672, 0.958, 12.457], [5.386, 9.308, 13.486], [6.728, 1.001, 6.522], [0.624, 3.317, 6.27], [3.849, 9.49, 12.98], [7.702, 6.148, 9.836], [9.383, 10.33, 10.702], [6.477, 1.127, 8.15], [5.68, 0.305, 9.283], [0.99, 4.371, 10.334], [3.768, 0.509, 12.375], [5.38, 2.685, 12.398], [6.797, 8.0, 7.54], [0.077, 3.442, 9.371], [1.538, 8.068, 5.952], [9.853, 0.628, 8.22], [2.889, 5.972, 6.28], [6.051, 10.086, 6.099], [2.334, 7.127, 11.821], [0.417, 1.949, 9.984], [4.785, 4.361, 5.376], [9.496, 1.018, 17.78], [2.854, 5.583, 11.656], [4.234, 1.845, 11.57], [-0.02, 0.418, 9.669], [9.567, 6.902, 5.732], [8.972, 3.784, 9.473], [6.954, 9.023, 13.719], [7.633, 4.508, 10.107], [9.976, 4.324, 5.7], [4.895, 9.647, 8.42], [7.15, 6.618, 8.333], [6.222, 2.207, 5.539], [1.547, 7.15, 13.238], [1.347, 7.453, 10.564], [7.487, 4.775, 5.266], [0.604, 3.731, 7.824], [3.409, 4.463, 6.259], [5.507, 8.925, 7.102], [6.265, 3.812, 5.825], [6.587, 3.672, 12.772], [3.504, 8.282, 11.9], [0.049, 7.833, 8.121], [7.803, 10.096, 14.611], [2.859, 7.511, 6.72], [8.509, 5.377, 15.806], [9.984, 9.557, 6.121], [7.733, 8.885, 12.301], [9.77, 0.587, 6.613], [8.938, 3.458, 25.738], [1.945, 8.709, 25.744], [7.188, 10.122, 26.223], [3.688, 1.063, 27.752], [3.062, 5.658, 20.036], [3.611, 1.609, 21.326], [1.901, 3.31, 23.634], [5.44, 2.21, 27.326], [1.966, 4.964, 22.374], [7.17, 4.699, 24.033], [3.694, 8.754, 27.703], [0.124, 0.739, 22.524], [3.283, 3.117, 20.079], [1.941, 5.987, 25.935], [7.191, 6.313, 27.747], [0.078, 4.63, 24.02], [7.19, 4.872, 26.222], [1.941, 3.459, 25.74], [0.301, 7.333, 20.76], [5.443, 3.456, 25.739], [3.69, 10.122, 26.226], [7.272, 9.787, 23.993], [8.94, 8.707, 25.741], [4.498, 8.726, 20.472], [0.192, 6.313, 27.749], [5.439, 0.735, 25.937], [7.19, 1.064, 27.748], [3.15, 7.815, 21.731], [10.501, 5.732, 22.226], [1.647, 4.702, 17.684], [8.939, 2.21, 27.323], [3.692, 3.505, 27.697], [3.663, 9.763, 24.064], [1.942, 7.458, 27.327], [1.941, 0.737, 25.936], [0.19, 1.065, 27.75], [3.692, 6.311, 27.748], [3.624, 8.224, 18.638], [5.632, 7.034, 21.993], [3.625, 2.16, 23.425], [0.19, 10.124, 26.226], [3.691, 4.872, 26.221], [9.028, 8.444, 23.632], [2.712, 9.303, 14.118], [5.384, 3.159, 23.598], [3.79, 5.893, 22.391], [5.537, 4.662, 22.186], [8.877, 1.689, 22.281], [9.205, 9.578, 22.016], [5.441, 7.459, 27.323], [1.94, 2.21, 27.325], [0.19, 8.755, 27.701], [5.364, 8.491, 23.665], [3.711, 7.174, 23.969], [7.081, 2.096, 23.913], [8.94, 0.734, 25.935], [2.104, 8.564, 23.511], [5.439, 8.707, 25.738], [7.075, 0.614, 22.262], [5.553, 9.657, 22.073], [5.441, 5.984, 25.933], [0.194, 2.134, 24.021], [7.188, 8.756, 27.698], [3.687, -0.024, 20.332], [7.19, 3.506, 27.699], [1.659, 1.996, 21.975], [0.187, 3.506, 27.696], [0.19, 4.874, 26.222], [8.941, 7.459, 27.326], [8.941, 5.986, 25.935], [0.214, 9.848, 24.116], [8.881, 3.134, 23.693], [6.759, 4.51, 17.973], [8.25, 1.415, 14.305], [9.946, 2.008, 19.069], [8.099, 4.756, 18.968], [0.946, 6.892, 18.035], [6.294, 8.475, 19.642], [10.295, 0.702, 20.332], [7.074, 7.643, 14.593], [0.498, 4.632, 20.357], [1.277, 9.616, 21.794], [5.968, 0.627, 16.926], [0.513, 2.798, 14.33], [9.646, 3.917, 17.837], [8.475, 3.056, 19.731], [10.469, 5.47, 16.974], [9.508, 1.958, 15.48], [1.145, 2.513, 18.851], [7.7, 5.939, 14.352], [0.346, 4.214, 15.525], [7.635, 3.117, 13.88], [8.962, 8.932, 19.416], [0.237, 6.812, 15.637], [7.115, 7.186, 23.891], [2.037, 4.334, 19.474], [5.253, 1.668, 18.079], [1.195, 9.261, 19.022], [8.913, 6.047, 13.184], [10.412, 9.173, 14.091], [8.71, 6.938, 22.192], [0.383, 7.331, 23.48], [3.756, 4.568, 24.087], [0.071, 9.036, 20.36], [2.214, 8.093, 17.548], [8.75, 4.545, 22.211], [7.155, 5.872, 22.5], [9.097, 6.176, 18.106], [5.556, 1.93, 21.864], [9.918, 1.757, 13.207], [1.338, 9.282, 16.399], [7.363, 0.326, 20.301], [7.177, 10.014, 17.771], [6.204, 5.055, 13.592], [7.405, 5.598, 20.43], [4.71, 10.16, 16.257], [1.209, 8.288, 14.718], [6.801, 1.637, 15.591], [1.82, 1.845, 14.807], [2.84, 7.272, 16.124]]}, "notes_on_the_results": {"note": "This is one small cell. Its step scatters from cell to cell by 0.6 to 1.2 V, depending on the layer, so only the mean of many is a prediction. A state's shares are as the DFT code divides it among the atoms, and another division would give other shares. In 25 of the 108 cells in the mean, cutting 3 bonds or fewer would part the two films. The other 83 have a mean shift of −0.36 ± 0.10 V."}, "run_times": ["melt and quench of 2 cells with the learned potential PET-MAD, 64 runs (192 atoms): 2,823 to 6,207 s each on 4 vCPUs (AMD EPYC, Intel Xeon).", "r²SCAN relaxation, 128 runs (192 atoms): 179 to 1,510 s each on 16 vCPUs (AMD EPYC, Intel Xeon).", "HSE06 single point, 4 runs (192 atoms): 663 to 1,367 s each on 16 vCPUs (AMD EPYC, Intel Xeon)."]}